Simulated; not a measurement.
{"formula": "Ba3(BO3)2", "space_group": "R-3c", "property": "spin–orbit splittings at the band edges", "method": {"name": "r²SCAN with spin–orbit coupling", "program": "dft", "known_error": "In our tests on 11 semiconductors with no atom heavier than tellurium, r²SCAN's split-off energies were typically 5% under the measured ones (in Carrier and Wei, arXiv:cond-mat/0403409), while its gaps are usually too narrow, and its spin splittings have had only one test against measurement (Sakano et al., arXiv:1205.3005)."}, "notes": ["The bands, and so the gap, were made self-consistent with spin–orbit coupling, with no atom moved.", "The crystal has an inversion, which with time reversal keeps every level twofold, so no band's spins are split.", "Coordinates of k are in the reciprocal axes of the conventional cell.", "The remaining notes are on the crystal's structure and ground state.", "The gap in r²SCAN is typically 20 to 30% too narrow, by our tests."], "caution": "The crystal's structure or ground state is in some doubt; see the notes after the results.", "values": {"r²SCAN_gap_without_the_coupling_eV": 4.93, "r²SCAN_gap_with_the_coupling_eV": 4.93, "valence_top_at": "near k = (0, 0, 1.25)", "conduction_bottom_at": "Γ", "valence_spin_splitting_meV": 0, "valence_spin_splitting_coefficient_α_eV_Å": 0, "conduction_spin_splitting_meV": 0, "conduction_spin_splitting_coefficient_α_eV_Å": 0}, "structure": {"cell": {"a": 9.518, "c": 13.515}, "sites": [["Ba", "18e", 0.3487, 0, 0.25], ["B", "12c", 0, 0, 0.114], ["O", "36f", 0.0059, 0.1491, 0.3864]], "relaxed_in": "r²SCAN", "starting_structure": "a calculated one from the Materials Project"}, "ground_state": {"method": "r²SCAN", "program": "dft", "energy_above_hull_meV_per_atom": 7, "magnetic_order": "none"}, "notes_on_the_results": {"notes": ["Without the coupling, neither edge is a threefold level that lies clear of the other bands, so no split-off energy is given.", "The remaining notes are on the crystal's structure and ground state.", "The crystal lies 7 meV per atom above another structure of this formula, one from our own calculations in space group C2/c."]}, "run_times": {"this_property": ["r²SCAN+SOC single point with band energies (22 atoms, 32 k-points, with a search for the band edges over many further k-points): 17 s on 16 vCPUs (AMD EPYC)."]}}